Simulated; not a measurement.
{"series": "dissociative adsorption, as the reaction changes (crystal: Ge₀.₈₇₅Sn₀.₁₂₅; face: (001)-2×1; cover of the other sites: none; strain: that of growth on Ge; at the two atoms of one dimer (bare Ge and bare Ge))", "what_changes": "the reaction", "about": "These values are gathered from the members' own records, and the series may have further members that aren't given here. A pair of members is compared in the methods that have both. The methods disagree on it if two put it in opposite orders, each by more than any stated margin, and it's otherwise too close to tell if one is within that margin. Signs are counted likewise. A percentage is null where the mean size is within the margin. Agreement between methods doesn't show that they're right.", "quantities": [{"quantity": "the barrier from the lowest earlier minimum on the surface to the saddle, in eV", "methods_and_checks": ["Plane-wave PAW DFT on slabs in the DFT code, with no zero-point terms. A learned potential proposed the structures, r²SCAN+rVV10 converged them, and any other method is a single point on those. This sort of step missed our check against measurements. Against 3 measured activation energies of hydrides' and HCl's sticking on Si(001) and Ge(001), with zero-point terms added and the lowest of our mechanisms for each, r²SCAN+rVV10 was off by 0.33 eV on average (98% of their mean size), and too low in each. On the same structures the error was 0.26 eV (77%) in HSE06-D3(BJ), 0.21 eV (62%) in rev-vdW-DF2, 0.19 eV (57%) in RPBE. An apparent activation energy of sticking is only a rough measure of the saddle's energy from the gas. RPBE has no dispersion term, so can put a state that dispersion binds, as it does a large adsorbed molecule, far too high. The methods' agreement is therefore also counted without it."], "members": [{"member": "AsH₃(g) → AsH₂* + H*", "r²SCAN+rVV10": 0.71, "HSE06-D3(BJ)": 0.8, "rev-vdW-DF2": 0.74, "RPBE": 0.74}, {"member": "BH₃(g) → BH₂* + H*", "note": "Its own record lists a doubt.", "r²SCAN+rVV10": 0.14, "HSE06-D3(BJ)": 0.14, "rev-vdW-DF2": 0.19, "RPBE": 0.2}, {"member": "GeH₄(g) → GeH₃* + H*", "r²SCAN+rVV10": 0.61, "HSE06-D3(BJ)": 0.71, "rev-vdW-DF2": 0.69, "RPBE": 0.63}, {"member": "PH₃(g) → PH₂* + H*", "r²SCAN+rVV10": 0.87, "HSE06-D3(BJ)": 0.99, "rev-vdW-DF2": 0.9, "RPBE": 0.9}, {"member": "SiH₂Cl₂(g) → SiHCl₂* + H*", "r²SCAN+rVV10": 0.48, "HSE06-D3(BJ)": 0.61, "rev-vdW-DF2": 0.59, "RPBE": 0.52}, {"member": "SiH₃CH₃(g) → SiH₂CH₃* + H*", "note": "Its own record lists a doubt.", "r²SCAN+rVV10": 0.72, "HSE06-D3(BJ)": 0.81, "rev-vdW-DF2": 0.82, "RPBE": 0.72}, {"member": "SiH₄(g) → SiH₃* + H*", "r²SCAN+rVV10": 0.56, "HSE06-D3(BJ)": 0.68, "rev-vdW-DF2": 0.69, "RPBE": 0.61}, {"member": "Si₂H₆(g) → Si₂H₅* + H*", "r²SCAN+rVV10": 0.48, "HSE06-D3(BJ)": 0.61, "rev-vdW-DF2": 0.61, "RPBE": 0.49}], "agreement": {"margin": 0.03, "all methods but RPBE": {"on_each_member's_sign": {"agree": 8, "disagree": 0}, "on_each_pair's_order": {"agree": 25, "disagree": 0, "too_close_to_tell": 3}}, "all methods": {"on_each_member's_sign": {"agree": 8, "disagree": 0}, "on_each_pair's_order": {"agree": 25, "disagree": 0, "too_close_to_tell": 3}}, "HSE06-D3(BJ) against r²SCAN+rVV10": {"on_each_member's_sign": {"agree": 8, "disagree": 0}, "on_each_pair's_order": {"agree": 25, "disagree": 0, "too_close_to_tell": 3}, "mean_difference": 0.0975, "mean_absolute_difference_as_percent_of_the_mean_size": 17.1, "mean_absolute_difference_in_changes_between_members_as_percent_of_their_mean_size": 17.3}, "rev-vdW-DF2 against r²SCAN+rVV10": {"on_each_member's_sign": {"agree": 8, "disagree": 0}, "on_each_pair's_order": {"agree": 25, "disagree": 0, "too_close_to_tell": 3}, "mean_difference": 0.0825, "mean_absolute_difference_as_percent_of_the_mean_size": 14.4, "mean_absolute_difference_in_changes_between_members_as_percent_of_their_mean_size": 19.9}, "RPBE against r²SCAN+rVV10": {"on_each_member's_sign": {"agree": 8, "disagree": 0}, "on_each_pair's_order": {"agree": 25, "disagree": 0, "too_close_to_tell": 3}, "mean_difference": 0.03, "mean_absolute_difference_as_percent_of_the_mean_size": 5.3, "mean_absolute_difference_in_changes_between_members_as_percent_of_their_mean_size": 9.6}}}, {"quantity": "the largest rise on the whole way from the reactants to the products, any desorption included, in eV", "methods_and_checks": ["Plane-wave PAW DFT on slabs in the DFT code, with no zero-point terms. A learned potential proposed the structures, r²SCAN+rVV10 converged them, and any other method is a single point on those. This sort of step missed our check against measurements. Against 3 measured activation energies of hydrides' and HCl's sticking on Si(001) and Ge(001), with zero-point terms added and the lowest of our mechanisms for each, r²SCAN+rVV10 was off by 0.33 eV on average (98% of their mean size), and too low in each. On the same structures the error was 0.26 eV (77%) in HSE06-D3(BJ), 0.21 eV (62%) in rev-vdW-DF2, 0.19 eV (57%) in RPBE. An apparent activation energy of sticking is only a rough measure of the saddle's energy from the gas. RPBE has no dispersion term, so can put a state that dispersion binds, as it does a large adsorbed molecule, far too high. The methods' agreement is therefore also counted without it."], "members": [{"member": "AsH₃(g) → AsH₂* + H*", "r²SCAN+rVV10": 0.71, "HSE06-D3(BJ)": 0.8, "rev-vdW-DF2": 0.74, "RPBE": 0.74}, {"member": "BH₃(g) → BH₂* + H*", "note": "Its own record lists a doubt.", "r²SCAN+rVV10": 0.14, "HSE06-D3(BJ)": 0.14, "rev-vdW-DF2": 0.19, "RPBE": 0.2}, {"member": "GeH₄(g) → GeH₃* + H*", "r²SCAN+rVV10": 0.61, "HSE06-D3(BJ)": 0.71, "rev-vdW-DF2": 0.69, "RPBE": 0.78}, {"member": "PH₃(g) → PH₂* + H*", "r²SCAN+rVV10": 0.87, "HSE06-D3(BJ)": 0.99, "rev-vdW-DF2": 0.9, "RPBE": 0.9}, {"member": "SiH₂Cl₂(g) → SiHCl₂* + H*", "r²SCAN+rVV10": 0.48, "HSE06-D3(BJ)": 0.61, "rev-vdW-DF2": 0.59, "RPBE": 0.77}, {"member": "SiH₃CH₃(g) → SiH₂CH₃* + H*", "note": "Its own record lists a doubt.", "r²SCAN+rVV10": 0.72, "HSE06-D3(BJ)": 0.81, "rev-vdW-DF2": 0.82, "RPBE": 0.9}, {"member": "SiH₄(g) → SiH₃* + H*", "r²SCAN+rVV10": 0.56, "HSE06-D3(BJ)": 0.68, "rev-vdW-DF2": 0.69, "RPBE": 0.8}, {"member": "Si₂H₆(g) → Si₂H₅* + H*", "r²SCAN+rVV10": 0.48, "HSE06-D3(BJ)": 0.61, "rev-vdW-DF2": 0.61, "RPBE": 0.78}], "agreement": {"margin": 0.03, "all methods but RPBE": {"on_each_member's_sign": {"agree": 8, "disagree": 0}, "on_each_pair's_order": {"agree": 25, "disagree": 0, "too_close_to_tell": 3}}, "all methods": {"on_each_member's_sign": {"agree": 8, "disagree": 0}, "on_each_pair's_order": {"agree": 16, "disagree": 3, "too_close_to_tell": 9}}, "HSE06-D3(BJ) against r²SCAN+rVV10": {"on_each_member's_sign": {"agree": 8, "disagree": 0}, "on_each_pair's_order": {"agree": 25, "disagree": 0, "too_close_to_tell": 3}, "mean_difference": 0.0975, "mean_absolute_difference_as_percent_of_the_mean_size": 17.1, "mean_absolute_difference_in_changes_between_members_as_percent_of_their_mean_size": 17.3}, "rev-vdW-DF2 against r²SCAN+rVV10": {"on_each_member's_sign": {"agree": 8, "disagree": 0}, "on_each_pair's_order": {"agree": 25, "disagree": 0, "too_close_to_tell": 3}, "mean_difference": 0.0825, "mean_absolute_difference_as_percent_of_the_mean_size": 14.4, "mean_absolute_difference_in_changes_between_members_as_percent_of_their_mean_size": 19.9}, "RPBE against r²SCAN+rVV10": {"on_each_member's_sign": {"agree": 8, "disagree": 0}, "on_each_pair's_order": {"agree": 16, "disagree": 3, "too_close_to_tell": 9}, "mean_difference": 0.163, "mean_absolute_difference_as_percent_of_the_mean_size": 28.4, "mean_absolute_difference_in_changes_between_members_as_percent_of_their_mean_size": 53.0}}}, {"quantity": "the saddle's energy from the gas, in eV", "methods_and_checks": ["Plane-wave PAW DFT on slabs in the DFT code, with no zero-point terms. A learned potential proposed the structures, r²SCAN+rVV10 converged them, and any other method is a single point on those. This sort of step missed our check against measurements. Against 3 measured activation energies of hydrides' and HCl's sticking on Si(001) and Ge(001), with zero-point terms added and the lowest of our mechanisms for each, r²SCAN+rVV10 was off by 0.33 eV on average (98% of their mean size), and too low in each. On the same structures the error was 0.26 eV (77%) in HSE06-D3(BJ), 0.21 eV (62%) in rev-vdW-DF2, 0.19 eV (57%) in RPBE. An apparent activation energy of sticking is only a rough measure of the saddle's energy from the gas. RPBE has no dispersion term, so can put a state that dispersion binds, as it does a large adsorbed molecule, far too high. The methods' agreement is therefore also counted without it."], "members": [{"member": "AsH₃(g) → AsH₂* + H*", "r²SCAN+rVV10": -0.08, "HSE06-D3(BJ)": -0.13, "rev-vdW-DF2": 0.15, "RPBE": 0.55}, {"member": "BH₃(g) → BH₂* + H*", "note": "Its own record lists a doubt.", "r²SCAN+rVV10": -1.33, "HSE06-D3(BJ)": -1.28, "rev-vdW-DF2": -0.97, "RPBE": -0.67}, {"member": "GeH₄(g) → GeH₃* + H*", "r²SCAN+rVV10": 0.23, "HSE06-D3(BJ)": 0.23, "rev-vdW-DF2": 0.39, "RPBE": 0.78}, {"member": "PH₃(g) → PH₂* + H*", "r²SCAN+rVV10": -0.15, "HSE06-D3(BJ)": -0.12, "rev-vdW-DF2": 0.1, "RPBE": 0.51}, {"member": "SiH₂Cl₂(g) → SiHCl₂* + H*", "r²SCAN+rVV10": 0.07, "HSE06-D3(BJ)": 0.02, "rev-vdW-DF2": 0.25, "RPBE": 0.77}, {"member": "SiH₃CH₃(g) → SiH₂CH₃* + H*", "note": "Its own record lists a doubt.", "r²SCAN+rVV10": 0.21, "HSE06-D3(BJ)": 0.19, "rev-vdW-DF2": 0.41, "RPBE": 0.9}, {"member": "SiH₄(g) → SiH₃* + H*", "r²SCAN+rVV10": 0.2, "HSE06-D3(BJ)": 0.21, "rev-vdW-DF2": 0.42, "RPBE": 0.8}, {"member": "Si₂H₆(g) → Si₂H₅* + H*", "r²SCAN+rVV10": -0.05, "HSE06-D3(BJ)": -0.13, "rev-vdW-DF2": 0.16, "RPBE": 0.78}], "agreement": {"margin": 0.03, "all methods but RPBE": {"on_each_member's_sign": {"agree": 4, "disagree": 3, "too_close_to_tell": 1}, "on_each_pair's_order": {"agree": 22, "disagree": 0, "too_close_to_tell": 6}}, "all methods": {"on_each_member's_sign": {"agree": 4, "disagree": 3, "too_close_to_tell": 1}, "on_each_pair's_order": {"agree": 17, "disagree": 1, "too_close_to_tell": 10}}, "HSE06-D3(BJ) against r²SCAN+rVV10": {"on_each_member's_sign": {"agree": 7, "disagree": 0, "too_close_to_tell": 1}, "on_each_pair's_order": {"agree": 22, "disagree": 0, "too_close_to_tell": 6}, "mean_difference": -0.0137, "mean_absolute_difference_as_percent_of_the_mean_size": 12.5, "mean_absolute_difference_in_changes_between_members_as_percent_of_their_mean_size": 11.0}, "rev-vdW-DF2 against r²SCAN+rVV10": {"on_each_member's_sign": {"agree": 5, "disagree": 3}, "on_each_pair's_order": {"agree": 24, "disagree": 0, "too_close_to_tell": 4}, "mean_difference": 0.226, "mean_absolute_difference_as_percent_of_the_mean_size": 78.0, "mean_absolute_difference_in_changes_between_members_as_percent_of_their_mean_size": 13.5}, "RPBE against r²SCAN+rVV10": {"on_each_member's_sign": {"agree": 5, "disagree": 3}, "on_each_pair's_order": {"agree": 19, "disagree": 0, "too_close_to_tell": 9}, "mean_difference": 0.665, "mean_absolute_difference_as_percent_of_the_mean_size": 229.3, "mean_absolute_difference_in_changes_between_members_as_percent_of_their_mean_size": 19.3}}}, {"quantity": "the adsorption energy, in eV", "methods_and_checks": ["Plane-wave PAW DFT on slabs in the DFT code, with no zero-point terms. A learned potential proposed the structures, r²SCAN+rVV10 converged them, and any other method is a single point on those. This sort of step missed our check against measurements. Against 3 measured activation energies of hydrides' and HCl's sticking on Si(001) and Ge(001), with zero-point terms added and the lowest of our mechanisms for each, r²SCAN+rVV10 was off by 0.33 eV on average (98% of their mean size), and too low in each. On the same structures the error was 0.26 eV (77%) in HSE06-D3(BJ), 0.21 eV (62%) in rev-vdW-DF2, 0.19 eV (57%) in RPBE. An apparent activation energy of sticking is only a rough measure of the saddle's energy from the gas. RPBE has no dispersion term, so can put a state that dispersion binds, as it does a large adsorbed molecule, far too high. The methods' agreement is therefore also counted without it."], "members": [{"member": "AsH₃(g) → AsH₂* + H*", "r²SCAN+rVV10": -0.8, "HSE06-D3(BJ)": -0.93, "rev-vdW-DF2": -0.59, "RPBE": -0.19}, {"member": "BH₃(g) → BH₂* + H*", "note": "Its own record lists a doubt.", "r²SCAN+rVV10": -1.46, "HSE06-D3(BJ)": -1.42, "rev-vdW-DF2": -1.17, "RPBE": -0.87}, {"member": "GeH₄(g) → GeH₃* + H*", "r²SCAN+rVV10": -0.39, "HSE06-D3(BJ)": -0.49, "rev-vdW-DF2": -0.3, "RPBE": 0.15}, {"member": "PH₃(g) → PH₂* + H*", "r²SCAN+rVV10": -1.03, "HSE06-D3(BJ)": -1.11, "rev-vdW-DF2": -0.8, "RPBE": -0.39}, {"member": "SiH₂Cl₂(g) → SiHCl₂* + H*", "r²SCAN+rVV10": -0.41, "HSE06-D3(BJ)": -0.58, "rev-vdW-DF2": -0.34, "RPBE": 0.25}, {"member": "SiH₃CH₃(g) → SiH₂CH₃* + H*", "note": "Its own record lists a doubt.", "r²SCAN+rVV10": -0.51, "HSE06-D3(BJ)": -0.62, "rev-vdW-DF2": -0.4, "RPBE": 0.18}, {"member": "SiH₄(g) → SiH₃* + H*", "r²SCAN+rVV10": -0.36, "HSE06-D3(BJ)": -0.47, "rev-vdW-DF2": -0.28, "RPBE": 0.18}, {"member": "Si₂H₆(g) → Si₂H₅* + H*", "r²SCAN+rVV10": -0.53, "HSE06-D3(BJ)": -0.74, "rev-vdW-DF2": -0.44, "RPBE": 0.29}], "agreement": {"margin": 0.03, "all methods but RPBE": {"on_each_member's_sign": {"agree": 8, "disagree": 0}, "on_each_pair's_order": {"agree": 25, "disagree": 0, "too_close_to_tell": 3}}, "all methods": {"on_each_member's_sign": {"agree": 3, "disagree": 5}, "on_each_pair's_order": {"agree": 19, "disagree": 6, "too_close_to_tell": 3}}, "HSE06-D3(BJ) against r²SCAN+rVV10": {"on_each_member's_sign": {"agree": 8, "disagree": 0}, "on_each_pair's_order": {"agree": 25, "disagree": 0, "too_close_to_tell": 3}, "mean_difference": -0.109, "mean_absolute_difference_as_percent_of_the_mean_size": 17.3, "mean_absolute_difference_in_changes_between_members_as_percent_of_their_mean_size": 18.9}, "rev-vdW-DF2 against r²SCAN+rVV10": {"on_each_member's_sign": {"agree": 8, "disagree": 0}, "on_each_pair's_order": {"agree": 25, "disagree": 0, "too_close_to_tell": 3}, "mean_difference": 0.146, "mean_absolute_difference_as_percent_of_the_mean_size": 21.3, "mean_absolute_difference_in_changes_between_members_as_percent_of_their_mean_size": 22.1}, "RPBE against r²SCAN+rVV10": {"on_each_member's_sign": {"agree": 3, "disagree": 5}, "on_each_pair's_order": {"agree": 19, "disagree": 4, "too_close_to_tell": 5}, "mean_difference": 0.636, "mean_absolute_difference_as_percent_of_the_mean_size": 92.7, "mean_absolute_difference_in_changes_between_members_as_percent_of_their_mean_size": 24.4}}}, {"quantity": "the reaction energy, in eV", "methods_and_checks": ["Plane-wave PAW DFT on slabs in the DFT code, with no zero-point terms. A learned potential proposed the structures, r²SCAN+rVV10 converged them, and any other method is a single point on those. This sort of step missed our check against measurements. Against 3 measured activation energies of hydrides' and HCl's sticking on Si(001) and Ge(001), with zero-point terms added and the lowest of our mechanisms for each, r²SCAN+rVV10 was off by 0.33 eV on average (98% of their mean size), and too low in each. On the same structures the error was 0.26 eV (77%) in HSE06-D3(BJ), 0.21 eV (62%) in rev-vdW-DF2, 0.19 eV (57%) in RPBE. An apparent activation energy of sticking is only a rough measure of the saddle's energy from the gas. RPBE has no dispersion term, so can put a state that dispersion binds, as it does a large adsorbed molecule, far too high. The methods' agreement is therefore also counted without it."], "members": [{"member": "AsH₃(g) → AsH₂* + H*", "r²SCAN+rVV10": -1.73, "HSE06-D3(BJ)": -1.79, "rev-vdW-DF2": -1.35, "RPBE": -0.99}, {"member": "BH₃(g) → BH₂* + H*", "note": "Its own record lists a doubt.", "r²SCAN+rVV10": -1.44, "HSE06-D3(BJ)": -1.4, "rev-vdW-DF2": -1.14, "RPBE": -0.81}, {"member": "GeH₄(g) → GeH₃* + H*", "r²SCAN+rVV10": -1.65, "HSE06-D3(BJ)": -1.7, "rev-vdW-DF2": -1.27, "RPBE": -0.92}, {"member": "PH₃(g) → PH₂* + H*", "r²SCAN+rVV10": -1.53, "HSE06-D3(BJ)": -1.56, "rev-vdW-DF2": -1.15, "RPBE": -0.81}, {"member": "SiH₂Cl₂(g) → SiHCl₂* + H*", "note": "In RPBE another of its products lies lower.", "r²SCAN+rVV10": -1.73, "HSE06-D3(BJ)": -1.87, "rev-vdW-DF2": -1.35, "RPBE": -0.73}, {"member": "SiH₃CH₃(g) → SiH₂CH₃* + H*", "note": "Its own record lists a doubt.", "r²SCAN+rVV10": -1.64, "HSE06-D3(BJ)": -1.71, "rev-vdW-DF2": -1.23, "RPBE": -0.72}, {"member": "SiH₄(g) → SiH₃* + H*", "r²SCAN+rVV10": -1.51, "HSE06-D3(BJ)": -1.56, "rev-vdW-DF2": -1.12, "RPBE": -0.8}, {"member": "Si₂H₆(g) → Si₂H₅* + H*", "r²SCAN+rVV10": -1.79, "HSE06-D3(BJ)": -1.95, "rev-vdW-DF2": -1.38, "RPBE": -0.72}], "agreement": {"margin": 0.03, "all methods but RPBE": {"on_each_member's_sign": {"agree": 8, "disagree": 0}, "on_each_pair's_order": {"agree": 21, "disagree": 0, "too_close_to_tell": 7}}, "all methods": {"on_each_member's_sign": {"agree": 8, "disagree": 0}, "on_each_pair's_order": {"agree": 8, "disagree": 13, "too_close_to_tell": 7}}, "HSE06-D3(BJ) against r²SCAN+rVV10": {"on_each_member's_sign": {"agree": 8, "disagree": 0}, "on_each_pair's_order": {"agree": 25, "disagree": 0, "too_close_to_tell": 3}, "mean_difference": -0.065, "mean_absolute_difference_as_percent_of_the_mean_size": 4.6, "mean_absolute_difference_in_changes_between_members_as_percent_of_their_mean_size": 48.6}, "rev-vdW-DF2 against r²SCAN+rVV10": {"on_each_member's_sign": {"agree": 8, "disagree": 0}, "on_each_pair's_order": {"agree": 21, "disagree": 0, "too_close_to_tell": 7}, "mean_difference": 0.379, "mean_absolute_difference_as_percent_of_the_mean_size": 23.3, "mean_absolute_difference_in_changes_between_members_as_percent_of_their_mean_size": 22.8}, "RPBE against r²SCAN+rVV10": {"on_each_member's_sign": {"agree": 8, "disagree": 0}, "on_each_pair's_order": {"agree": 8, "disagree": 12, "too_close_to_tell": 8}, "mean_difference": 0.815, "mean_absolute_difference_as_percent_of_the_mean_size": 50.1, "mean_absolute_difference_in_changes_between_members_as_percent_of_their_mean_size": 123.6}}}]}